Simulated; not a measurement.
{"formula": "Eu5O4(SeO3)2Cl3", "space_group": "C2/m", "property": "magnetic ground state among collinear orders", "method": {"name": "r²SCAN", "program": "dft", "known_error": "On compounds whose moments are Eu's in our tests, it told rightly whether a magnet has a net moment or is an antiferromagnet in 40 of 65, gave a net moment to 25 of the 51 antiferromagnets, and gave moments to all 6 that have no magnetic order. Its competing phases and elements may have used any of our builds. Put on one zero, their energies agreed within 0.13 meV per atom in nine of ten, but about one magnetic run in fifty ended in another state."}, "notes": ["The moments are spins alone, and a site's is that within a sphere whose radius is about 0.4 of its atom's shortest bond.", "A label such as Eu1 counts that element's sites, in the structure's order.", "r²SCAN puts Eu's filled 4f levels too high, which narrows the gap of a compound of divalent Eu or closes it, and its volume can be 5% too small. It also binds trivalent Eu too weakly, by about 0.6 eV for each Eu atom beyond its usual error, in our test against measurement.", "Beside the open 4f shell of trivalent Ce, Eu or Yb, the gap in r²SCAN usually opens at the 4f levels, and was 4 to 8 times too narrow in our tests on five oxides."], "caution": "Some of these results are doubtful; see the notes after them.", "values": {"magnetic_order": "ferromagnetic", "kind_of_order_is_decided_in_this_method": false, "net_moment_μB_per_formula_unit": 30.0, "magnetisation_T": 1.03, "site_moments_μB": {"Eu1": 5.99, "Eu2": 5.97, "Eu3": 6.0, "O3": -0.18}, "list_of_orders": [{"order": "parallel spins", "energy_meV_per_magnetic_atom": 0}, {"order": "spins opposed in none of the Eu2–Eu2 pairs at 3.62 Å, none of the Eu2–Eu3 pairs at 3.73 Å, none of the Eu1–Eu2 pairs at 3.80 Å and all of the Eu3–Eu3 pairs at 5.79 Å", "energy_meV_per_magnetic_atom": 0.1}, {"order": "spins opposed in none of the Eu2–Eu2 pairs at 3.62 Å, none of the Eu2–Eu3 pairs at 3.73 Å, all of the Eu1–Eu2 pairs at 3.80 Å and none of the Eu3–Eu3 pairs at 5.79 Å", "energy_meV_per_magnetic_atom": 5.7}]}, "structure": {"cell": {"a": 12.551, "b": 5.446, "c": 9.918, "beta": 89.44}, "sites": [["Eu", "2a", 0, 0, 0], ["Eu", "4i", 0.291, 0, 0.8907], ["Eu", "4i", 0.3952, 0, 0.2414], ["Se", "4i", 0.0869, 0, 0.3119], ["Cl", "2d", 0, 0.5, 0.5], ["Cl", "4i", 0.1678, 0, 0.6442], ["O", "4i", 0.216, 0, 0.2699], ["O", "8j", 0.0501, 0.2387, 0.206], ["O", "8j", 0.1457, 0.2532, 0.9413]], "relaxed_in": "r²SCAN", "starting_structure": "a guess, made by putting other elements into another crystal's structure, and relaxing or resizing it with learned potentials"}, "ground_state": {"method": "r²SCAN", "program": "dft", "energy_above_hull_meV_per_atom": 0}, "notes_on_the_results": {"notes": ["By their coarse meshes of k-points, the list's energies can be several meV off.", "One compound that might be among its lowest competing phases, Eu₂O₂(SeO₃) (structure by analogy, space group Aem2, with 32 atoms in its primitive cell), went uncalculated, so the energy above the hull may be too low.", "Its Eu has a moment of about 6 μB, which marks it as trivalent, or nearly so. The real trivalent ion has no moment in its ground state, since its orbital moment, which is left out here, cancels its spin. r²SCAN also puts its one empty majority-spin 4f level at or just above the Fermi level, which closes any real gap or makes it far too narrow.", "The magnetic order is undecided, since the lowest states are too close to rank with confidence. One of them has opposed spins and no net moment, and the values are for another. The pairs that Cl bridges at over 140° are Eu–Cl–Eu at 5.79 Å (180°).", "This is the lowest state found from 32 collinear starts. The list's distances and energies, per Eu, are from rougher runs with fewer k-points, on the structure relaxed from parallel spins. With the full k-points, and relaxed only where that promised a gain, the best other state lies 0.1 meV per Eu higher. The list leaves out further states, from +5.7 up."]}}